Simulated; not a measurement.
{"material": "amorphous Si₇₉Mg₂₁ oxynitride with 47% N", "family": "silicate glasses and oxynitrides", "design": {"base": "Si", "second": "Mg", "second_percent": 21, "third": null, "third_percent": 0, "fourth": null, "fourth_percent": 0, "nitrogen": 47}, "nominal_atomic_percent": {"Mg": 8.57, "N": 27.81, "O": 31.36, "Si": 32.25}, "method": "One cell of this glass, which learned potentials quenched from the melt and DFT then relaxed. One cell's values scatter about the glass's. Springs kept the hot anions from pairing. So fast a quench leaves more disorder than a real glass has, and the composition may really crystallise or unmix. VASP then calculated the cells in r²SCAN+rVV10 at one k-point, without spin. A cell counts as relaxed if no force is over 0.15 eV/Å. A learned potential proposes how the ions follow a strain or a field, and directions in which it slides are pinned. That can leave one cell's modulus a fifth too high. The moduli are Voigt's averages, an upper bound. Neighbours are counted within 1.32 times the cation's usual distance to its three nearest anions, and their means are over the cations. The mean bond length averages each kind of bond's median. The formation energy is from the elements' crystals and molecules, whose runs had their own cutoff and k-meshes, with no correction. The electrons' responses are plain r²SCAN's. The spectrum is of independent electrons on a finer mesh, with the empty bands raised by HSE06's shift. Tauc's line is fitted where α is 30,000 to 200,000 per cm, and no gap is given where it ends well below the cells' lowest transitions. The index is at 633 nm, from ε∞ in a finite field, with that spectrum's dispersion.", "check_against_measurements": {"summary": "Against measurements on dense films and bulk glasses of oxides and oxynitrides, this method's mean error, and its root-mean-square error in a change, were: density 1% low and 5% (45 cases); Young's modulus 18% low and 21% (29 cases); index 1% high and 3% (34 cases); dielectric constant κ 3% low and 37% (76 cases); Tauc gap 13% low and 23% (31 cases, and 1 with no value). Over amorphous materials of all sorts, they were 1% high and 2% for 50 bond lengths, and 1% high and 13% for 53 coordination numbers. No formation energy or thermal conductivity was compared.", "properties": {"density": {"bar": "met", "least_change_taken_as_resolved": "12%"}, "Young's modulus": {"bar": "missed, with an error in a change of 21% (23% among films), against a bar of 11% and 64% for predicting no change", "least_change_taken_as_resolved": "26%"}, "refractive index": {"bar": "missed, with an error in a change of 4.1% among films, against a bar of 3.5% and 19% for predicting no change", "least_change_taken_as_resolved": "7%"}, "dielectric constant κ": {"bar": "missed, with an error in a change of 37% (45% among films), against a bar of 15% and 90% for predicting no change", "least_change_taken_as_resolved": "45%"}, "Tauc gap": {"bar": "missed, with an error in a change of 23%, against a bar of 9% and 39% for predicting no change", "least_change_taken_as_resolved": "26%"}, "mean bond length": {"bar": "missed, with an error in a change of 2.7% among films, against a bar of 2% and 22% for predicting no change", "least_change_taken_as_resolved": "4%"}, "mean coordination number": {"bar": "missed, with an error in a change of 13% (15% among films), against a bar of 10% and 69% for predicting no change", "least_change_taken_as_resolved": "17%"}}}, "atoms_in_the_cell": {"Mg": 9, "N": 28, "O": 31, "Si": 32}, "density_g_per_cm3": 2.664, "youngs_modulus_gpa": 133.458, "mean_coordination": 4.073, "mean_bond_length_angstrom": 1.769, "formation_energy_ev_per_atom": -1.991, "static_dielectric_constant": 6.552, "refractive_index": 1.741, "tauc_gap_ev": 4.779, "bulk_modulus_gpa": 92.14, "shear_modulus_gpa": 53.018, "electronic_dielectric_constant": 2.968, "hse06_gap_between_levels_at_gamma_ev": 3.98, "failures": [], "structure_from_the_learned_potential": {"cubic_cell_side_angstrom": 10.794, "positions_angstrom": {"Mg": [[9.778, 2.802, 9.95], [0.048, 5.767, 8.915], [10.198, 1.351, 5.321], [2.947, 6.324, 2.504], [5.739, 10.291, 0.633], [9.982, 7.202, 3.639], [0.102, 0.264, 1.662], [6.727, 10.402, 8.55], [4.979, 8.982, 3.938]], "N": [[7.543, 0.002, 10.523], [0.942, 8.039, 3.763], [5.38, 4.666, 10.114], [4.849, 5.923, 7.462], [1.944, 10.227, 2.008], [6.546, 6.945, 3.263], [6.487, 1.114, 7.207], [0.527, 7.412, 9.846], [7.851, 2.542, 9.474], [6.271, 3.922, 7.643], [6.417, 5.257, 5.158], [1.74, 9.6, 6.01], [5.596, 7.921, 5.619], [6.111, 1.974, 1.08], [0.597, 3.147, 5.583], [9.295, 1.972, 0.94], [6.035, 4.237, 2.401], [2.885, 6.864, 5.791], [4.154, 5.712, 1.17], [5.811, 1.828, 4.348], [9.177, 6.305, 7.757], [3.161, 3.3, 10.55], [3.003, 1.556, 5.838], [2.938, 10.755, 8.171], [8.767, 8.343, 9.734], [8.466, 7.634, 5.282], [0.268, 7.659, 6.423], [0.234, 9.843, 8.549]], "O": [[5.246, 1.907, 9.325], [0.493, 3.986, 9.658], [4.803, 10.163, 2.319], [2.624, 5.964, 9.847], [3.464, 1.446, 3.13], [8.445, 1.926, 5.542], [7.698, 8.827, 7.5], [7.409, 8.777, 1.351], [2.925, 8.689, 10.087], [10.27, 1.169, 3.297], [9.718, 9.987, 6.128], [3.783, 0.84, 0.509], [6.959, 6.224, 0.773], [2.25, 3.177, 7.935], [4.158, 5.578, 3.803], [1.869, 7.475, 1.325], [3.413, 8.137, 3.203], [0.782, 1.195, 7.182], [10.054, 9.699, 0.427], [6.838, 6.624, 8.955], [1.14, 1.498, 9.736], [4.227, 10.45, 5.205], [10.123, 5.592, 5.01], [7.941, 2.557, 3.084], [9.117, 6.962, 2.062], [5.214, 9.735, 9.579], [1.75, 5.035, 4.078], [3.878, 4.17, 5.794], [7.301, 10.309, 5.184], [10.309, 3.776, 3.097], [3.94, 8.499, 7.646]], "Si": [[7.053, 1.197, 5.611], [3.015, 10.695, 6.377], [1.827, 3.036, 9.506], [10.428, 8.776, 9.802], [7.579, 7.194, 1.898], [0.268, 4.285, 4.459], [8.371, 9.441, 0.183], [4.395, 7.337, 6.64], [2.008, 8.653, 2.587], [6.819, 6.99, 4.996], [3.784, 9.443, 8.942], [9.688, 6.671, 6.221], [4.182, 1.283, 4.592], [3.701, 4.95, 10.562], [4.609, 2.169, 10.77], [8.125, 7.433, 8.467], [0.261, 9.31, 6.878], [3.08, 5.364, 5.008], [1.744, 2.46, 6.545], [6.557, 2.381, 8.35], [5.379, 4.653, 6.407], [6.374, 2.576, 2.751], [8.222, 9.251, 5.975], [5.774, 5.397, 3.579], [1.314, 0.382, 8.534], [9.462, 2.404, 2.592], [2.04, 7.392, 10.482], [5.735, 5.192, 0.938], [7.711, 1.666, 0.142], [1.612, 7.977, 5.317], [3.436, 0.22, 2.017], [5.923, 5.314, 8.654]]}}, "structure_relaxed_by_dft": {"cubic_cell_side_angstrom": 10.772, "positions_angstrom": {"Mg": [[9.806, 2.701, 9.909], [10.71, 5.721, 8.955], [10.195, 1.343, 5.343], [2.936, 6.295, 2.488], [5.727, 10.24, 0.637], [9.978, 7.195, 3.634], [0.098, 0.255, 1.682], [6.712, 10.381, 8.541], [4.96, 8.977, 3.931]], "N": [[7.523, 0.009, 10.505], [0.953, 8.031, 3.749], [5.388, 4.644, 10.087], [4.835, 5.912, 7.434], [1.943, 10.202, 1.986], [6.546, 6.923, 3.247], [6.481, 1.098, 7.188], [0.504, 7.375, 9.817], [7.856, 2.523, 9.447], [6.261, 3.91, 7.623], [6.398, 5.253, 5.146], [1.738, 9.582, 6.01], [5.591, 7.914, 5.604], [6.097, 1.973, 1.073], [0.585, 3.166, 5.609], [9.284, 1.943, 0.948], [6.025, 4.225, 2.382], [2.886, 6.853, 5.768], [4.179, 5.748, 1.147], [5.796, 1.834, 4.339], [9.124, 6.294, 7.736], [3.171, 3.302, 10.545], [2.996, 1.559, 5.835], [2.934, 10.749, 8.169], [8.738, 8.325, 9.719], [8.445, 7.626, 5.269], [0.256, 7.65, 6.402], [0.227, 9.831, 8.551]], "O": [[5.251, 1.896, 9.298], [0.483, 3.979, 9.671], [4.794, 10.156, 2.323], [2.629, 5.94, 9.807], [3.445, 1.455, 3.123], [8.44, 1.928, 5.538], [7.671, 8.825, 7.483], [7.365, 8.763, 1.342], [2.894, 8.67, 10.051], [10.258, 1.155, 3.32], [9.692, 9.982, 6.132], [3.771, 0.842, 0.499], [7.002, 6.183, 0.763], [2.251, 3.176, 7.943], [4.147, 5.541, 3.778], [1.855, 7.44, 1.307], [3.423, 8.108, 3.169], [0.789, 1.187, 7.167], [10.028, 9.672, 0.445], [6.794, 6.634, 8.935], [1.119, 1.508, 9.737], [4.217, 10.434, 5.194], [10.099, 5.587, 4.999], [7.926, 2.534, 3.077], [9.123, 7.003, 2.045], [5.208, 9.692, 9.57], [1.741, 5.023, 4.061], [3.872, 4.148, 5.775], [7.292, 10.294, 5.138], [10.29, 3.761, 3.098], [3.934, 8.516, 7.607]], "Si": [[7.044, 1.197, 5.593], [3.009, 10.676, 6.375], [1.828, 3.047, 9.515], [10.401, 8.752, 9.793], [7.573, 7.187, 1.888], [0.264, 4.28, 4.457], [8.346, 9.427, 0.182], [4.385, 7.333, 6.622], [2.008, 8.627, 2.562], [6.805, 6.977, 4.98], [3.771, 9.431, 8.925], [9.658, 6.664, 6.21], [4.168, 1.29, 4.589], [3.713, 4.953, 10.54], [4.615, 2.165, 10.746], [8.088, 7.431, 8.447], [0.261, 9.297, 6.876], [3.074, 5.35, 4.993], [1.748, 2.473, 6.544], [6.56, 2.372, 8.321], [5.367, 4.636, 6.39], [6.36, 2.569, 2.744], [8.201, 9.241, 5.953], [5.767, 5.378, 3.565], [1.309, 0.391, 8.532], [9.448, 2.386, 2.597], [2.023, 7.359, 10.44], [5.75, 5.182, 0.921], [7.699, 1.667, 0.149], [1.609, 7.967, 5.305], [3.423, 0.228, 2.007], [5.908, 5.303, 8.624]]}}, "run_times": ["melt and quench on the learned potential PET-MAD-S 1.6 (with VASP's single points, to correct its pressure), 6 runs (100 to 103 atoms): 6,706 to 8,134 s each on 4 vCPUs (AMD EPYC).", "r²SCAN+rVV10 relaxation in VASP, 6 runs (100 to 103 atoms): 163 to 533 s each on 16 vCPUs (AMD EPYC, Intel Xeon).", "r²SCAN response to a field in VASP, 4 runs (100 to 101 atoms): 444 to 1,117 s each on 16 vCPUs (AMD EPYC, Intel Xeon).", "r²SCAN+rVV10 force constants in VASP, 4 runs (100 to 101 atoms): 375 to 591 s each on 16 vCPUs (AMD EPYC, Intel Xeon).", "r²SCAN+rVV10 elastic constants in VASP, 6 runs (100 to 103 atoms): 664 to 1,232 s each on 16 vCPUs (AMD EPYC).", "HSE06 levels in VASP, 4 runs (100 to 101 atoms): 73 to 188 s each on 16 vCPUs (AMD EPYC, Intel Xeon).", "r²SCAN optical spectrum in VASP, 4 runs (100 to 101 atoms): 507 to 1,171 s each on 16 vCPUs (AMD EPYC, Intel Xeon)."]}